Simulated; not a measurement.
{"formula": "Pd5SbAs", "space_group": "P4/mmm", "property": "relaxed structure and formation energy", "method": {"name": "r²SCAN", "program": "dft", "known_error": "On compounds other than oxides and halides in our tests, it missed measured formation enthalpies by 0.06 eV per atom and volumes by 1.6% on average. Its competing phases and elements may have used any of our builds. Put on one zero, their energies agreed within 0.13 meV per atom in nine of ten, but about one magnetic run in fifty ended in another state."}, "notes": ["A learned potential took the relaxation's first steps, and DFT finished it. No distortion of lower symmetry was looked for, except any that an order of spins or orbitals brings, so the crystal may be unstable against one.", "The values with spin–orbit coupling rest on a further run, with no atom moved. All the others leave it out.", "The hull is built from a list of measured and predicted phases of these elements, in the same method. Most of those were relaxed by a learned potential and then loosely by DFT, which in a few left the potential's cell as it was.", "In our tests the cohesive energies of 22 transition metals missed by 0.4 eV per atom on average, and a compound carries its elements' errors in proportion.", "The states at the Fermi level are averaged over about 0.1 eV.", "A label such as Pd1 counts that element's sites, in the structure's order.", "The formation energy is relative to fcc Pd (ferromagnetic in r²SCAN, unlike the real metal; the moments lower that metal by about 10 meV per Pd atom), rhombohedral Sb and black As (not its usual form)."], "caution": "Some of these results are doubtful; see the notes after them.", "structure": {"cell": {"a": 4.043, "c": 7.035}, "sites": [["Pd", "1a", 0, 0, 0], ["Pd", "4i", 0, 0.5, 0.2893], ["Sb", "1c", 0.5, 0.5, 0], ["As", "1b", 0, 0, 0.5]], "relaxed_in": "r²SCAN", "before_relaxation": {"source": "a calculated one from the Alexandria database", "space_group": "P4/mmm", "cell": {"a": 4.081, "c": 7.09}, "sites": [["Pd", "1a", 0, 0, 0], ["Pd", "4i", 0, 0.5, 0.2889], ["Sb", "1c", 0.5, 0.5, 0], ["As", "1b", 0, 0, 0.5]]}}, "values": {"formation_energy_eV_per_atom": -0.403, "energy_above_hull_meV_per_atom": 13, "cohesive_energy_eV_per_atom": 4.1, "band_gap_eV": 0.0, "states_at_fermi_level_per_eV_per_atom": 0.67, "unenhanced_sommerfeld_coefficient_mJ_per_K2_per_mol_of_atoms": 1.57, "density_g_per_cm3": 10.53, "volume_Å3_per_atom": 16.42, "magnetic_order": "none", "formation_energy_with_spin_orbit_eV_per_atom": -0.396, "band_gap_with_spin_orbit_eV": 0.0, "states_at_fermi_level_with_spin_orbit_per_eV_per_atom": 0.64, "dimensions_of_bonding": 3, "is_polar": false, "nearest_neighbours_Å": {"Pd–As": 2.51, "Pd–Sb": 2.86}, "neighbours": {"Pd1": "4 Sb at 2.86 Å and 8 Pd at 2.87 Å [cuboctahedron]", "Pd2": "2 As at 2.51 Å (107° apart), 7 Pd (4 at 2.86, 2 at 2.87 and 1 at 2.97 Å) and 2 Sb at 2.87 Å", "Sb": "12 Pd (4 at 2.86 and 8 at 2.87 Å) [cuboctahedron]", "As": "8 Pd at 2.51 Å [AsPd₈ cube]"}, "lowest_mixture_of_other_formulas": [{"formula": "Pd16SbAs5", "space_group": "P-1", "share_of_atoms": 0.532, "formation_energy_eV_per_atom": -0.391}, {"formula": "Pd8Sb3", "space_group": "R-3c", "share_of_atoms": 0.435, "formation_energy_eV_per_atom": -0.45, "structure_is_from": "the Materials Project"}, {"formula": "PdAs2", "space_group": "Pa-3", "share_of_atoms": 0.033, "formation_energy_eV_per_atom": -0.345, "structure_is_from": "the Materials Project"}], "energy_above_that_mixture_meV_per_atom": 13}, "measured": ["Measured on SbAsPd5 (Fd-3m): volume 16.53 Å³/atom (diffraction)."], "notes_on_the_results": {"notes": ["Learned potentials relaxed some other structures of this formula and put them higher, and DFT didn't calculate them, so one may still be lower. The nearest is in space group Fd-3m, and is estimated to lie about 20 meV per atom higher.", "The relaxed crystal is itself among the listed phases, one from Alexandria.", "No lower state came from starting with parallel spins."]}, "run_times": {"relaxation_and_ground_state": ["The learned potential PET-MAD, first guess at the structure, which DFT may not use (7 atoms): 14 s on 4 vCPUs (AMD EPYC).", "r²SCAN single point, 5 runs (7 atoms): from 7 s (294 k-points, light settings) to 11 s (720 k-points) on 4 vCPUs (AMD EPYC), summing to 45 s.", "r²SCAN relaxation (7 atoms, 384 k-points, 5 steps): 14 s on 4 vCPUs (AMD EPYC).", "r²SCAN relaxation (7 atoms, 720 k-points, 5 steps): 11 s on 16 vCPUs (AMD EPYC).", "r²SCAN single point with band energies (7 atoms, 384 k-points, bands at 175 k-points): 14 s on 4 vCPUs (AMD EPYC).", "r²SCAN single point with density of states (7 atoms, 144 k-points, 1,152-point k-mesh for the density of states): 12 s on 4 vCPUs (AMD EPYC).", "r²SCAN+SOC single point with density of states (7 atoms, 144 k-points, 1,152-point k-mesh for the density of states): 20 s on 16 vCPUs (AMD EPYC).", "Together these used 15 vCPU-minutes."]}}